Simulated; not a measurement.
{"formula": "Sc6IrP2", "space_group": "P-62m", "property": "magnetic ground state among collinear orders", "method": {"name": "r²SCAN", "program": "dft", "known_error": "On metals with no moment on V to Ni or in an f shell in our tests, it told rightly whether a magnet has a net moment or is an antiferromagnet in 4 of 7, gave moments to 7 of 18 that have no magnetic order, and made weak magnets' moments several times too large. Its competing phases and elements may have used any of our builds. Put on one zero, their energies agreed within 0.13 meV per atom in nine of ten, but about one magnetic run in fifty ended in another state."}, "notes": ["The moments are spins alone, and a site's is that within a sphere whose radius is about 0.4 of its atom's shortest bond.", "A label such as Sc1 counts that element's sites, in the structure's order.", "The values with spin–orbit coupling rest on a further run, with no atom moved and the spins started along c. All the others leave it out.", "The polarisation is averaged over about 0.1 eV.", "r²SCAN can give a metal moments that are too large, or that the real one lacks, and can choose the wrong order."], "caution": "Some of these results are doubtful; see the notes after them.", "structure": {"cell": {"a": 7.227, "c": 3.856}, "sites": [["Sc", "3f", 0.4101, 0, 0], ["Sc", "3g", 0.7458, 0, 0.5], ["Ir", "1a", 0, 0, 0], ["P", "2d", "1/3", "2/3", 0.5]], "relaxed_in": "r²SCAN", "starting_structure": "a calculated one from the Alexandria database"}, "values": {"magnetic_order": "ferromagnetic", "kind_of_order_is_decided_in_this_method": true, "net_moment_μB_per_formula_unit": 3.61, "magnetisation_T": 0.24, "site_moments_μB": {"Sc1": 0.41, "Sc2": 0.25, "Ir": 0.09}, "spin_polarisation_at_fermi_level_percent": 42, "with_spin_orbit": {"sizes_of_spin_moments_μB": {"Sc": {"from": 0.25, "to": 0.42}}, "net_spin_moment_μB_per_formula_unit": 3.61}, "without_it_on_the_same_k_points": {"sizes_of_spin_moments_μB": {"Sc": {"from": 0.25, "to": 0.41}}, "net_spin_moment_μB_per_formula_unit": 3.59}, "list_of_orders": [{"order": "parallel spins", "energy_meV_per_magnetic_atom": 0}, {"order": "spins opposed in 1/3 of the Sc1–Sc1 pairs at 3.78 Å and half of the Sc1–Sc2 pairs at 6.66 Å (0.3 μB on only 2/3 of the Sc)", "energy_meV_per_magnetic_atom": 9.9}, {"order": "spins opposed in 2/3 of the Sc1–Sc1 pairs at 3.78 Å (0.3 μB on only half of the Sc)", "energy_meV_per_magnetic_atom": 15.3}]}, "ground_state": {"method": "r²SCAN", "program": "dft", "energy_above_hull_meV_per_atom": 72}, "notes_on_the_results": {"notes": ["By their coarse meshes of k-points, the list's energies can be several meV off.", "This is the lowest state found from 11 collinear starts. The list's distances and energies, per Sc, are from rougher runs with fewer k-points, on the structure relaxed from parallel spins. With the two compared states relaxed and with the full k-points, the best other state lies 8.6 meV per Sc higher. The list leaves out further states, from +19.7 up."]}}